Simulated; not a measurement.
{"formula": "ZrSi2O6", "space_group": "C2/c", "property": "point defect", "of": {"defect": "Si on Zr's site"}, "method": {"name": "HSE06 supercell at one k-point, with the atoms held where r²SCAN left them after a search in PBEsol, and corrected for its size", "program": "VASP 6.6.1, with our DFT code for the band gap and the permittivities, and pydefect 0.10.1 for the correction", "known_error": "This sort of defect wasn't checked systematically, but donors' levels deeper than 0.1 eV were 0.3 eV from measured ones on average, and anion vacancies' 0.5 eV; it binds localised holes less deeply than our study in r²SCAN, by up to 2 eV in the widest gaps."}, "notes": ["Charges from +2 to −2 were calculated, in a supercell of 72 atoms whose images lie 9.9 Å apart. There, at one mean-value k-point, away from Γ, VASP relaxed 18 defect structures with PBEsol, and then, with r²SCAN, the best at each charge that the defect held. A relaxation stops, often at its first step in the second functional, once it is predicted to gain under 4 meV more in the first or 8 meV in the second, and that gain is counted. One that runs out of steps may have up to 50 meV left. The size correction (after Kumagai and Oba) uses a static permittivity of 6.6 to 8.1 by axis.", "An electron that might trap itself beside it wasn't sought.", "The remaining notes are on the crystal's structure and ground state.", "The gap in r²SCAN is typically 20 to 30% too narrow, by our tests."], "caution": "Some of these results are doubtful; see the notes after them.", "values": {"stable_charges": null, "transition_levels": null}, "structure": {"cell": {"a": 9.901, "b": 9.202, "c": 5.373, "beta": 109.2}, "sites": [["Zr", "4e", 0, 0.1175, 0.25], ["Si", "8f", 0.2011, 0.4208, 0.2432], ["O", "8f", 0.1228, 0.0643, 0.6418], ["O", "8f", 0.1447, 0.2553, 0.2124], ["O", "8f", 0.1442, 0.4998, 0.9595]], "relaxed_in": "r²SCAN", "starting_structure": "a calculated one from the Alexandria database"}, "ground_state": {"method": "r²SCAN", "program": "our DFT code", "energy_above_hull_meV_per_atom": 58, "magnetic_order": "none"}, "notes_on_the_results": {"notes": ["VASP then ran HSE06 on four of the defect's structures and on the perfect cell, with the atoms held. Those are the states that were stable in r²SCAN or might become so, and the hybrid hasn't tested any other charge. The valence-band top is the perfect cell's highest level, moved by r²SCAN's step from its k-point to the true top, and the gap of 6.8 eV is HSE06's by our DFT code.", "Its levels in HSE06 aren't settled, since the study in r²SCAN, with self-interaction taken out, traps a hole on it, and the hybrid binds it less than that study does, and by under 0.6 eV if at all, on a structure from that study.", "Counting from the valence-band top, the study from r²SCAN's energies, in the same gap, has (+1/0) at 1.27 eV; (0/−1) at 6.00 eV; (−1/−2) at 6.27 eV. That study's energy at a charge of +1 isn't plain r²SCAN's, whose self-interaction tends to spread a carrier. The trapped hole's energy is taken from its orbital, as calculated in the same structure without that carrier. Not all of that study's levels are settled.", "These further numbers aren't settled. By HSE06's own states, at +1, 0, −1 and −2, (+1/0) lies 0.38 eV above the valence-band top, (0/−1) lies 0.71 eV below the conduction-band bottom and (−1/−2) lies 0.70 eV below the conduction-band bottom."]}, "run_times": {"this_property": ["Our DFT code, r²SCAN single point (18 atoms, 45 k-points): 8 s on 4 vCPUs (Intel Xeon 6975P-C).", "Our DFT code, HSE06 single point with band energies (18 atoms, 24 k-points, bands at 3 k-points): 52 s on 16 vCPUs (Intel Xeon).", "Our DFT code, r²SCAN single point with band energies (18 atoms, 90 k-points, bands at 4 k-points): 53 s on 4 vCPUs (AMD EPYC 7R43).", "Our DFT code, r²SCAN DFPT Γ-point phonons, permittivity and Born charges with their ground state (18 atoms, 45 k-points, further k-points of its own for the field's response): 26 s on 16 vCPUs (AMD EPYC).", "pydefect, finite-size charge corrections, 25 runs: 2 to 4 s each on 4 vCPUs, summing to 58 s.", "Its runs, timed or not, include those on the perfect crystal, and the semilocal search for the defect's structures."]}}